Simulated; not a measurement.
{"formula": "La6RuIr2Cl3", "space_group": "C2/m", "property": "Bader charges", "method": {"name": "r²SCAN+rVV10, with Bader's analysis of the density", "program": "our DFT code", "known_error": "In our tests on over 100 crystals, our DFT code's and VASP's mean charges of an element differed by 0.01 e in the median, and by about 0.3 e at most, in perchlorates, where our DFT code's match a calculation with all the electrons."}, "notes": ["Sites are numbered by element in the order of the structure's list, and are given only where an element's atoms differ by 0.05 e or more.", "A Bader charge is not an oxidation state: in a salt it's usually smaller, and in an alloy it also counts how the atoms share the space.", "Our own script averages the atoms' charges, and gives any maximum of the density on a bond between two like atoms of a non-metal or metalloid to those atoms.", "Electrons between the atoms, as in an electride, count as an atom's unless the density has a maximum there.", "The values leave out spin–orbit coupling."], "values": {"mean_charges_e": {"La": 1.41, "Ru": -1.84, "Ir": -1.98, "Cl": -0.88}, "charges_of_unlike_sites_e": {"La1": 1.4, "La2": 1.46, "La3": 1.37}, "mean_basin_volumes_Å3": {"La": 24.1, "Ru": 30.2, "Ir": 32.6, "Cl": 30.8}}, "structure": {"cell": {"a": 19.208, "b": 4.124, "c": 8.9, "beta": 109.39}, "sites": [["La", "4i", 0.1548, 0, 0.1034], ["La", "4i", 0.1757, 0, 0.5586], ["La", "4i", 0.4921, 0, 0.777], ["Ru", "2a", 0, 0, 0], ["Ir", "4i", 0.3332, 0, 0.6664], ["Cl", "2c", 0, 0, 0.5], ["Cl", "4i", 0.3344, 0, 0.1675]], "relaxed_in": "r²SCAN+rVV10", "starting_structure": "a calculated one from the Alexandria database"}, "ground_state": {"method": "r²SCAN+rVV10", "program": "our DFT code", "energy_above_hull_meV_per_atom": 0, "magnetic_order": "none"}, "run_times": {"this_property": ["Our DFT code, r²SCAN+rVV10 single point with Bader charges (12 atoms, 288 k-points): 40 s on 16 vCPUs (Intel Xeon)."]}}